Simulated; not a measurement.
{"formula": "MnSb2Se4", "space_group": "C2/m", "property": "dielectric response", "method": {"name": "r²SCAN+rVV10 finite displacements for the vibrations and the Born charges, by forces and Berry phases, and PBEsol+U (U = 3.9 eV on Mn) perturbation theory for the electronic permittivity, at 0 K, in its magnetic order", "program": "dft", "known_error": "In our tests on magnetic insulators, nearly all with a U, PBEsol's electronic permittivity on its own structures was typically 17% above the measured one (17 crystals, whose mean errors ran from 5 to 40%), and in CrN, where it stood in as it does here, both permittivities were about 35% above those of one measured film, but no tested crystal was made of layers or chains."}, "notes": ["The indices and the reflectance, at normal incidence, hold well below the gap and above the vibrations, and the polarisability is by Clausius and Mossotti's relation. A single permittivity is a mean over directions, and the single index and the reflectance follow from the mean electronic permittivity. The principal indices are listed lowest first, and the birefringence is their spread.", "Tensors have x along a and y in the plane of a and b, and a Born tensor is that of the atom at its site's listed position, with a row for each direction of the field. An element's sites are numbered in the structure's order.", "The listed frequencies are harmonic, at Γ and transverse, with each degenerate set given once. Stability away from Γ wasn't calculated.", "The values leave out spin–orbit coupling.", "The remaining notes are on the crystal's structure and ground state.", "A non-collinear magnetic order, of which none was calculated, may be lower.", "Without a U, the gap in r²SCAN+rVV10 of a compound with moments on an open d shell can be several times too narrow.", "r²SCAN+rVV10 can choose the wrong magnetic order, or give one to a crystal that really has none."], "caution": "Some of these results are doubtful; see the notes after them.", "structure": {"cell": {"a": 13.204, "b": 3.967, "c": 15.419, "beta": 115.08}, "sites": [["Mn", "2a", 0, 0, 0], ["Mn", "2c", 0, 0, 0.5], ["Sb", "4i", 0.2314, 0, 0.3757], ["Sb", "4i", 0.3565, 0, 0.132], ["Se", "4i", 0.0124, 0, 0.1731], ["Se", "4i", 0.1653, 0, 0.6775], ["Se", "4i", 0.3419, 0, 0.9571], ["Se", "4i", 0.3952, 0, 0.5505]], "relaxed_in": "r²SCAN+rVV10", "starting_structure": "a calculated one from the Materials Project"}, "values": {"static_permittivity": null, "electronic_permittivity": 14.3, "ionic_permittivity": null, "refractive_index": 3.78, "principal_refractive_indices": [3.485, 3.692, 4.146], "birefringence": 0.661, "reflectance_below_the_gap": 0.339, "electronic_polarisability_Å3_per_formula_unit": 35.6, "static_permittivity_tensor": null, "electronic_permittivity_tensor": [[13.6, 0, 0.2], [0, 17.2, 0], [0.2, 0, 12.2]], "born_charges_e": [{"site": "Mn1", "mean": 2.85, "tensor": [[3.93, 0, -1.04], [0, 3.01, 0], [-0.69, 0, 1.63]]}, {"site": "Mn2", "mean": 2.87, "tensor": [[4.03, 0, 0.91], [0, 3.09, 0], [0.68, 0, 1.5]]}, {"site": "Sb1", "mean": 4.51, "tensor": [[3.63, 0, 0.4], [0, 6.06, 0], [-0.32, 0, 3.84]]}, {"site": "Sb2", "mean": 4.32, "tensor": [[3.57, 0, 0.14], [0, 6.45, 0], [0.77, 0, 2.94]]}, {"site": "Se1", "mean": -2.95, "tensor": [[-2.7, 0, -0.39], [0, -4.26, 0], [-1.15, 0, -1.89]]}, {"site": "Se2", "mean": -2.94, "tensor": [[-2.37, 0, 0.33], [0, -4.82, 0], [0.84, 0, -1.63]]}, {"site": "Se3", "mean": -2.79, "tensor": [[-2.98, 0, -0.4], [0, -3.23, 0], [-0.32, 0, -2.16]]}, {"site": "Se4", "mean": -3.01, "tensor": [[-3.12, 0, -0.01], [0, -3.24, 0], [0.18, 0, -2.67]]}], "infrared_active_frequencies_cm-1": [10, 26, 44, 72, 75, 79, 82, 108, 119, 127, 130, 136, 143, 143, 153, 159, 176, 195, 206, 217, 224], "permittivity_that_each_adds": null, "other_optical_frequencies_cm-1": [42, 57, 62, 69, 77, 89, 94, 99, 111, 112, 137, 140, 150, 157, 181, 190, 196, 203], "highest_polar_longitudinal_frequency_cm-1": 228}, "ground_state": {"method": "r²SCAN+rVV10", "program": "dft", "energy_above_hull_meV_per_atom": 0, "magnetic_order": "antiferromagnetic"}, "notes_on_the_results": {"notes": ["Those differ slightly, which adds to the error of any difference between the runs, and can by itself fail a check.", "Perturbation theory here doesn't take r²SCAN with spin, so the electronic permittivity is PBEsol+U's, on the same structure. HSE06 gave no electronic permittivity. One of its runs stopped before its end. So PBEsol stood in for HSE06, with a U of 3.9 eV on Mn. In our tests PBEsol+U's value was 8 to 34% above HSE06's in seven magnets, and 81% in one with a narrow gap, so it doesn't compare well with another crystal's in HSE06.", "Light that passes straight through the layers has indices of 3.687 and 4.146, which differ by 0.459.", "The static permittivity is too unsure to count as a result. A polar vibration, at 10 cm⁻¹, is too near zero to tell whether the crystal would distort, since for such a vibration a real frequency under 20 cm⁻¹ can't be told from an imaginary one. As calculated, the static permittivity would be 89.2 along b, and from 20.8 to 31.0 in the plane of a and c, with a mean of 47.0. The polar vibrations' mean frequency, weighted by what each adds and taken over inverse squares, is only roughly 20 cm⁻¹.", "The lowest optical vibration's kinetic energy is 50% Se and 41% Sb, and the highest one's 43% Se, 36% Mn and 20% Sb.", "With so narrow a gap the electronic permittivity can be far off.", "The structure's symmetry forbids piezoelectricity.", "For comparison, the crystal was relaxed again and calculated wholly in PBEsol, with a U of 3.9 eV on Mn, without dispersion forces. Its volume there is 2.3% smaller. Its gap on the k-mesh is then 0.81 eV. That gives a mean electronic permittivity of 15.87 and no firm static one, with the lowest vibration at 11 cm⁻¹. That relaxation, and any run in PBEsol with phonons or Berry phases, count in this record's times, but not in its values."]}, "run_times": {"this_property": ["r²SCAN+rVV10 finite-difference Γ-point phonons with their ground state (28 atoms, 40 k-points, spin-polarised): 12 min on 16 vCPUs (AMD EPYC).", "r²SCAN+rVV10 single point with Berry-phase polarisation, 29 runs (28 atoms, 90 k-points, spin-polarised): 41 s to 6.1 min each on 16 vCPUs, summing to 50 min.", "HSE06 single point (28 atoms, 18 k-points, spin-polarised): 65 s on 16 vCPUs (AMD EPYC).", "HSE06 DFPT permittivity and Born charges with their ground state, unfinished (28 atoms, 18 k-points, spin-polarised): 15 h on 32 vCPUs (Intel Xeon).", "PBEsol+U single point (28 atoms, 18 k-points, spin-polarised): 38 s on 4 vCPUs (Intel Xeon).", "PBEsol+U single point, 2 runs (28 atoms, spin-polarised): 20 s (60 k-points) and 22 s (96 k-points) on 16 vCPUs (AMD EPYC).", "PBEsol+U single point with band energies, 6 runs (28 atoms, 60 k-points, spin-polarised): from 27 s (bands at 15 k-points) to 2.2 min (bands at 87 k-points) on 16 vCPUs, summing to 6.2 min.", "PBEsol+U DFPT permittivity and Born charges with their ground state (28 atoms, 40 k-points, further k-points of its own for the field's response, spin-polarised): 11 min on 16 vCPUs (Intel Xeon).", "r²SCAN+rVV10 finite-difference Γ-point phonons with their ground state (28 atoms, 120 k-points, spin-polarised): 8.2 h on 16 vCPUs (Intel Xeon).", "PBEsol+U relaxation, 2 runs (28 atoms, spin-polarised): 16 s (60 k-points, 2 steps) and 37 s (32 k-points, 9 steps) on 16 vCPUs (AMD EPYC).", "PBEsol+U DFPT Γ-point phonons, permittivity and Born charges with their ground state (28 atoms, 40 k-points, further k-points of its own for the field's response, spin-polarised): 14 min on 16 vCPUs (Intel Xeon).", "PBEsol+U DFPT Γ-point phonons with their ground state (28 atoms, 140 k-points, spin-polarised): 31 min on 16 vCPUs (Intel Xeon).", "Together these used 645 vCPU-hours."]}}